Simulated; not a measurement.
{"formula": "Pd5Al3", "space_group": "Pbam", "property": "surface energy and work function", "of": {"face": "(0 1 0)", "termination": "Pd, with Al at 0.96 Å beneath it as cut"}, "method": {"name": "r²SCAN on a slab", "program": "dft", "known_error": "In our r²SCAN tests, work functions were 0.2 eV too low on average and up to 0.7 (37 faces of 16 crystals), and five elements' mean surface energies within 21% of measurement; compounds' are untested."}, "notes": ["The surface stress is rough: in our test on one face of a metal, it went from 0.8 to 1.9 N/m with the mesh and the thickness.", "The cut breaks 36.8 Pd–Pd (2.71 to 2.88 Å) and 27.6 Pd–Al (2.65 to 2.79 Å) bonds per nm², for the two new faces together.", "The slab is bare and stoichiometric. A learned potential (PET-OMat) chose its cut and starting positions, from which r²SCAN relaxed it. A reconstruction may have been missed, and no other thickness was tried."], "caution": "The crystal's structure or ground state is in some doubt; see the notes after the results.", "structure": {"cell": {"a": 5.376, "b": 10.51, "c": 4.045}, "sites": [["Pd", "2a", 0, 0, 0], ["Pd", "4g", 0.096, 0.2673, 0], ["Pd", "4h", 0.187, 0.6061, 0.5], ["Al", "2c", 0, 0.5, 0], ["Al", "4h", 0.1641, 0.8581, 0.5]], "relaxed_in": "r²SCAN", "starting_structure": "a calculated one from the Materials Project", "slab": {"atoms": 16, "thickness_A": 10.5, "surface_cell": {"a": 4.04, "b": 5.38, "gamma": 90.0}}}, "values": {"surface_energy_J_per_m2": 1.76, "work_function_eV": 4.38, "tensile_surface_stress_averaged_over_directions_N_per_m": 1.4, "outer_atoms_move_out_from_slab_middle_A": {"Pd": -0.16}}, "ground_state": {"method": "r²SCAN", "program": "dft", "energy_above_hull_meV_per_atom": 0, "magnetic_order": "none"}, "notes_on_the_results": {"notes": ["The remaining notes are on the crystal's structure and ground state.", "Learned potentials relaxed some other structures of this formula and put them higher, and DFT didn't calculate them, so one may still be lower."]}, "run_times": {"this_property": ["The learned potential PET-OMat, first guess at the structure, which DFT may not use (16 atoms): 11 s on 4 vCPUs (AMD EPYC).", "The learned potential PET-OMat, screening and relaxations of candidate slabs, 4 runs: from 35 s (at most 112 atoms, 1 face) to 3.2 min (at most 112 atoms, 14 faces) on 16 vCPUs, summing to 5.8 min.", "r²SCAN relaxation in a fixed cell, 3 runs (cell with vacuum): from 89 s (16 atoms, 63 k-points, 6 steps) to 18 min (80 atoms, 16 k-points, 4 steps) on 16 vCPUs, summing to 23 min.", "r²SCAN single point, 6 runs: from 19 s (16 atoms, 1,078 k-points) to 3.2 min (80 atoms, 36 k-points, cell with vacuum) on 16 vCPUs (AMD EPYC), summing to 6.2 min.", "Together these used 9.4 vCPU-hours.", "These runs were for 3 cuts of its faces together."]}}